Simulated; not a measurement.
{"formula": "AgGeSiP3", "space_group": "Cm", "property": "point defect", "of": {"defect": "O on P's site", "site": ["P", "2a", 0.5033, 0, 0.2928]}, "method": {"name": "r²SCAN supercell at one k-point, searched from several starting structures in PBEsol, corrected for its size, and set against HSE06's band edges", "program": "VASP 6.6.1, with our DFT code for the band edges and the permittivity, and pydefect 0.10.1 for the correction", "known_error": "Twenty donors' levels were 0.15 eV from measured ones on average, but the seven deeper than 0.1 eV were 0.4 off and the worst 1.4; formation energies were 0.5 eV off for Schottky and Frenkel pairs, nearly all in halides, and a like calculation of neutral oxygen vacancies was 0.8 eV off; those tests had no host whose gap r²SCAN closes."}, "notes": ["O₂ is taken as no richer than at 1000 K and 1 bar, and all else is at 0 K."], "caution": "Some of these results are doubtful; see the notes after them.", "structure": {"cell": {"a": 12.743, "b": 3.753, "c": 5.608, "beta": 115.89}, "sites": [["Ag", "2a", 0, 0, 0], ["Ge", "2a", 0.3336, 0, 0.3368], ["Si", "2a", 0.6635, 0, 0.665], ["P", "2a", 0.1735, 0, 0.9139], ["P", "2a", 0.5033, 0, 0.2928], ["P", "2a", 0.8218, 0, 0.5803]], "relaxed_in": "r²SCAN", "starting_structure": "a calculated one from the Open Quantum Materials Database"}, "values": {"host_band_gap_eV": 0.31, "stable_charges": null, "transition_levels": [{"charges": "0/-1", "above_valence_band_eV": null, "below_conduction_band_eV": null}], "formation_energy_with_fermi_level_at_valence_band_top_eV": {"0": null, "-1": 1.69}, "formation_energy_with_fermi_level_in_mid_gap_eV": null, "growth_for_these_energies": {"favours_the_defect": "most", "chemical_potentials_from_elements_at_0_K_eV": {"O": -4.36, "P": -0.06}, "in_equilibrium_with": ["the phases into which the crystal would decompose, in its place", "solid SiP₂ from the Materials Project", "solid SiO₂ from the Materials Project"]}}, "ground_state": {"method": "r²SCAN", "program": "our DFT code", "energy_above_hull_meV_per_atom": 22, "magnetic_order": "none"}, "notes_on_the_results": {"notes": ["Charges from +1 to −1 were calculated, in a supercell of 54 atoms whose images lie 11.3 Å apart. There, at one mean-value k-point, away from Γ, VASP relaxed twelve defect structures with PBEsol, and then, with r²SCAN, the best at each charge that the defect held. A relaxation stops, often at its first step in the second functional, once it is predicted to gain under 4 meV more in the first or 8 meV in the second, and that gain is counted. One that runs out of steps may have up to 50 meV left. The size correction (after Kumagai and Oba) uses a static permittivity of 12.0 to 12.7 by axis, from our DFT code's perturbation theory with r²SCAN. That functional gives this crystal next to no gap, so the permittivity is a rough one, from a coarse k-mesh that avoids the points of high symmetry, and with the response to a field in HSE06. Of three sites it is on the one that is lowest at a charge of +1, by 0.57 and 0.62 eV in PBEsol. Its other charges were started only there, and on another site its levels may differ.", "Aligned by the mean electrostatic potential, HSE06's valence-band top lies 0.24 eV below r²SCAN's, and its conduction-band bottom 0.15 eV above r²SCAN's, whose bands overlap by 0.08 eV with the supercell's settings. Since its bands meet or nearly do, r²SCAN's edges needn't be the same states as HSE06's, so whatever rests on them is rough. Unless it is said below, a deep level stays put while those edges move, so its depth changes by that edge's shift.", "At a charge of −1, it has 1 Si at 1.59 Å and 2 Ag at 2.46 to 2.60 Å, where P had 1 Si at 2.19 Å, 1 Ge at 2.28 Å and 2 Ag at 2.48 Å (of which 1 Ge is now 2.53 Å away), and lies 0.7 Å off the site.", "These energies put the crystal 22 meV per atom above its competing phases of other formulas, which is within the functional's error, so it is taken as level with them, which narrows the chemical potentials' range or fixes them.", "By a count of its electrons it could be a donor, but no run at a positive charge gave a state that is counted. r²SCAN's valence band lies above HSE06's, and may cover a donor level. So any level near that band may be wrong, and a positive charge may be stable. The hole at a charge of 0 may then be deep, so that charge's energy and levels aren't settled. That charge may be the lowest in mid-gap, so the energy there isn't settled.", "These numbers aren't settled, and are only for information. The charges that came out stable are 0 and −1. With the Fermi level at the valence-band top, the formation energy came out at 1.65 eV at a charge of 0. Counted from the valence-band top, the runs put the level (0/−1) at 0.04 eV. In mid-gap the formation energy came out at 1.53 eV.", "With so narrow a gap in r²SCAN the bands are far from parabolic, so the band mass is rough, and so is a shallow level's depth. Only the nearest neighbours are listed, so longer bonds may be left out.", "The remaining notes are on the crystal's structure and ground state.", "The ground state's bands, in r²SCAN, touch or overlap only slightly, and that functional can close a real gap."]}, "run_times": {"this_property": ["Our DFT code, r²SCAN single point (6 atoms, 72 k-points): 7 s on 4 vCPUs (Intel Xeon Platinum 8375C).", "Our DFT code, HSE06 single point with band energies, 2 runs (6 atoms, 135 k-points): 49 s (bands at 5 k-points) and 71 s (bands at 4 k-points) on 16 vCPUs (AMD EPYC).", "Our DFT code, r²SCAN single point with band energies (6 atoms, 144 k-points, bands at 4 k-points): 8 s on 4 vCPUs (Intel Xeon 6975P-C).", "Our DFT code, r²SCAN DFPT permittivity and Born charges with their ground state (6 atoms, 72 k-points): 14 s on one H100 GPU.", "Our DFT code, HSE06 DFPT permittivity and Born charges with their ground state (6 atoms, 72 k-points): 8.4 min on 16 vCPUs (Intel Xeon 6975P-C).", "Our DFT code, r²SCAN DFPT Γ-point phonons with their ground state (6 atoms, 72 k-points): 19 min on 4 vCPUs (Intel Xeon Platinum 8259CL).", "pydefect, finite-size charge corrections, 11 runs: 2 to 3 s each on 4 vCPUs (AMD EPYC), summing to 28 s.", "Its runs, timed or not, include those on the perfect crystal, and any on an element, but not those behind its hull of competing phases."]}}